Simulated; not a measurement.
{"formula": "ScPtSb", "space_group": "F-43m", "property": "Seebeck coefficient against doping and temperature", "of": {"carriers": "electrons"}, "method": {"name": "Boltzmann equation at a constant relaxation time, on HSE06's bands with spin–orbit coupling, as our own script fitted them to its levels and r²SCAN's", "program": "The DFT code and BoltzTraP2 26.3.1", "known_error": "In our tests on 16 doped crystals with gaps under 1 eV in r²SCAN, it missed 66 measured coefficients by 20 μV/K in the median, and nine in ten by under 70."}, "notes": ["BoltzTraP2 interpolated the bands from 160 k-points that symmetry leaves distinct, and misses further points near the edges by about 1 meV.", "In an intermetallic compound of a transition metal, HSE06 can make the gap far too wide.", "Each mass is that of one parabolic band with as many electrons and the same conductivity or Seebeck coefficient. Those are of the electrons alone, and count the undoped crystal's own among them.", "While one sign of carrier conducts, the coefficient depends on how the relaxation time changes with energy, and not on its length. The second set of values has scattering in proportion to the density of states, which in doped crystals missed measurements by more, nearly always falling short, and sometimes had the wrong sign.", "Doping only moves the Fermi level in the static crystal's bands, which is crude at 10²¹ per cm³. Phonon drag and polarons are left out, and whether the crystal can be so doped or so heated isn't calculated.", "The remaining notes are on the crystal's structure and ground state.", "With spin–orbit coupling a gap in r²SCAN is usually too narrow, so it needn't be nearer the real one than the gap without."], "caution": "Some of these results are doubtful; see the notes after them.", "values": {"net_doping_per_cm3": [1e+18, 1e+19, 1e+20, 1e+21], "seebeck_coefficient_microvolt_per_K": {"300 K": [-628, -430, -235, -75], "600 K": [-698, -511, -314, -132], "900 K": [-43, -519, -362, -173]}, "seebeck_coefficient_with_scattering_by_density_of_states_microvolt_per_K": {"300 K": [-591, -393, -201, -57], "600 K": [-568, -474, -279, -102], "900 K": [411, -251, -319, -136]}, "conductivity_over_relaxation_time_1e18_per_ohm_m_s": {"300 K": [0.028, 0.28, 2.9, 32], "600 K": [0.03, 0.3, 3.0, 32], "900 K": [0.11, 0.32, 3.1, 32]}, "undoped_seebeck_coefficient_microvolt_per_K": {"600 K": 301, "900 K": 178}, "undoped_seebeck_coefficient_with_scattering_by_density_of_states_microvolt_per_K": {"600 K": 648, "900 K": 436}, "undoped_conductivity_over_relaxation_time_1e18_per_ohm_m_s": {"600 K": 0.0055, "900 K": 0.12}, "undoped_carriers_of_each_sign_per_cm3": {"600 K": 4.9e+16, "900 K": 1.1e+18}, "fermi_level_above_the_conduction_band_bottom_eV": {"300 K": [-0.13, -0.07, 0.0, 0.13], "600 K": [-0.3, -0.18, -0.06, 0.12], "900 K": [-0.45, -0.31, -0.13, 0.09]}, "conductivity_mass_in_electron_masses": {"300 K": [1.0, 1.0, 0.98, 0.89], "600 K": [0.94, 0.93, 0.93, 0.89], "900 K": [0.91, 0.91, 0.91, 0.89]}, "seebeck_mass_in_electron_masses": {"300 K": [2.8, 2.8, 2.8, 2.6], "600 K": [2.7, 2.7, 2.7, 2.5], "900 K": [2.6, 2.6, 2.6, 2.5]}, "highest_power_factor_over_relaxation_time_1e10_W_per_m_K2_s": {"300 K": 20, "600 K": 55, "900 K": 94}, "doping_at_that_power_factor_per_cm3": {"300 K": 4e+20, "600 K": 9e+20, "900 K": 1e+21}, "seebeck_coefficient_at_that_power_factor_microvolt_per_K": {"300 K": -130, "600 K": -137, "900 K": -173}, "gap_of_these_bands_eV": 0.79}, "structure": {"cell": {"a": 6.352}, "sites": [["Sc", "4a", 0, 0, 0], ["Pt", "4c", 0.25, 0.25, 0.25], ["Sb", "4b", 0.5, 0.5, 0.5]], "relaxed_in": "r²SCAN", "starting_structure": "a calculated one from the Materials Project"}, "ground_state": {"method": "r²SCAN", "program": "dft", "energy_above_hull_meV_per_atom": 0, "magnetic_order": "none"}, "notes_on_the_results": {"notes": ["The bands are r²SCAN's, corrected by a fit to HSE06's own levels at 58 k-points. Near the edges the fit misses a point that is left out of it by about 2 meV, on average.", "The bands have a gap of 0.79 eV, against a gap of 0.60 eV in r²SCAN with spin–orbit coupling.", "Within 0.3 eV of their bottom, the conduction bands have minima at X (3 valleys). Valleys with a barrier of under 15 meV between them count as one.", "The undoped crystal's own electrons and holes change the coefficient by 10 μV/K or more up to 10¹⁸ per cm³ at 600 K and up to 10¹⁹ at 900 K, and the second set's often at heavier doping and lower temperature too. Those values hang on the gap, and on giving electrons and holes the same relaxation time.", "The undoped values hang on the gap, and the coefficient above all on the assumption that electrons and holes have the same relaxation time. At 600 K they hold only for a perfect crystal, since a real one's defects can outnumber so few carriers. At 300 K the gap is too wide for the sums to give them.", "The highest power factor is sought among the dopings of 10¹⁷ to 10²¹ per cm³ that give the coefficient the carriers' own sign, and leave the Fermi level within 0.5 eV of the gap. At 900 K it is still rising at one of those limits.", "The remaining notes are on the crystal's structure and ground state.", "Without spin–orbit coupling, a narrow gap in r²SCAN of a compound of Sb, Te, Hg or Tl can be too wide as well as too narrow."]}, "run_times": {"this_property": ["r²SCAN+SOC single point with band energies, 7 runs (3 atoms, 7×7×7 k-mesh): from 7 s (bands at 6 k-points) to 20 s (bands at 98 k-points) on 4 vCPUs (Intel Xeon), summing to 73 s.", "Gaussian-process model of a hybrid's correction to the bands, 3 runs: 2 s each on 4 vCPUs (AMD EPYC), summing to 6 s.", "HSE06+SOC single point with band energies, 2 runs (3 atoms, 5×5×5 k-mesh, light settings): 49 s (bands at 28 k-points) and 50 s (bands at 20 k-points) on 16 vCPUs (Intel Xeon).", "BoltzTraP2, band interpolation and Boltzmann transport (3 atoms, 10 bands, 160 irreducible k-points): 28 s on 4 vCPUs (AMD EPYC).", "BoltzTraP2, band interpolation and search for valleys (3 atoms, 10 bands, 160 irreducible k-points): 33 s on 4 vCPUs (AMD EPYC).", "Together these used 36 vCPU-minutes."]}}